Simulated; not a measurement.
{"formula": "InIr4Se8", "space_group": "F-43m", "property": "Mössbauer parameters", "of": {"nucleus": "193Ir"}, "method": {"name": "r²SCAN", "program": "dft", "known_error": "These runs use's own PAW data, which differ from the ground state's."}, "notes": ["Spin–orbit coupling is left out, which can move the gradients at and beside In and Ir. In our tests it moved some heavy elements' by next to nothing, and Bi's in Bi₂Se₃ by over half."], "structure": {"cell": {"a": 10.631}, "sites": [["In", "4a", 0, 0, 0], ["Ir", "16e", 0.3788, 0.3788, 0.3788], ["Se", "16e", 0.1422, 0.1422, 0.1422], ["Se", "16e", 0.6112, 0.6112, 0.6112]], "relaxed_in": "r²SCAN", "starting_structure": "a calculated one from the Alexandria database"}, "values": {"sites": {"Ir": {"isomer_shift_mm_per_s": -0.55, "quadrupole_splitting_mm_per_s": -1.43, "Vzz_1e21_V_per_m2": -9.27, "asymmetry": 0, "Vzz_axis": "along ⟨111⟩"}}}, "ground_state": {"method": "r²SCAN", "program": "dft", "energy_above_hull_meV_per_atom": 35, "magnetic_order": "none"}, "notes_on_the_results": {"notes": ["The parameters are for atoms at rest. Velocities are for the γ ray of 73 keV. The splitting has the sign of eQVzz, for the ground level's tabulated quadrupole moment Q of +751 mb (Stone, IAEA, INDC(NDS)-0833, 2021).", "By Löwdin's projections in the DFT code, Ir's d orbitals hold 7.91 electrons, and dxy + dx²−y² − (dxz + dyz)/2 − dz² is +0.01, with z along the axis of Vzz. These counts move charge from anions to cations, so they compare only between sites with like neighbours, and to about 0.03 electron. A positive imbalance makes Vzz more positive, but uneven p orbitals, which aren't counted, often outweigh it.", "The isomer shift is against Ir metal, from the density at the nucleus by a straight line that is fitted to the measured shifts of 7 sites. So few sites make the known error itself unsure, and five of them are complex ions, which we calculated in salts of our own choice.", "The remaining notes are on the crystal's structure and ground state.", "The ground state's Fermi level lies about 0.1 eV below a gap of about 0.7 eV, with 1 hole between them for every 13 atoms."]}, "run_times": {"this_property": ["r²SCAN single point with electric field gradients (13 atoms, 9×9×9 k-mesh): 73 s on 4 vCPUs (Intel Xeon).", "r²SCAN single point with electric field gradients on a coarser k-mesh as a check (13 atoms, 7×7×7 k-mesh): 45 s on 4 vCPUs (Intel Xeon).", "r²SCAN single point (13 atoms, 7×7×7 k-mesh): 41 s on 4 vCPUs (Intel Xeon).", "Together these used 11 vCPU-minutes."]}}